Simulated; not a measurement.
{"formula": "BiAsSe3", "space_group": "R3m", "property": "point defect", "of": {"defect": "Se vacancy", "site": ["Se", "3a", 0, 0, 0.8237]}, "method": {"name": "HSE06 supercell at one k-point, with the atoms held where r²SCAN+rVV10 left them after a search in PBEsol, and corrected for its size", "program": "VASP 6.6.1, with our DFT code for the band gap and the permittivities, and pydefect 0.10.1 for the correction", "known_error": "Seven anion vacancies' levels were 0.5 eV from measured ones on average."}, "notes": ["A shallow level's depth isn't the hybrid's own, since the model takes its mass and permittivity from the study in r²SCAN.", "The remaining notes are on the crystal's structure and ground state.", "The ground state's two gaps alone don't show whether spin–orbit coupling has inverted the bands.", "Without spin–orbit coupling, the gap in r²SCAN+rVV10 of a compound of Pb, Bi or Po can be far wider than the real one, as it is in PbTe and Bi₂Te₃.", "With spin–orbit coupling a gap in r²SCAN+rVV10 is usually too narrow, unless the bands are inverted, so it needn't be nearer the real one than the gap without."], "caution": "Some of these results are doubtful; see the notes after them.", "values": {"host_band_gap_eV": 0.77, "stable_charges": [2, 1, 0], "further_charges_may_be_stable": true, "transition_levels": [{"charges": "+2/+1", "above_valence_band_eV": 0.77, "below_conduction_band_eV": 0.0, "kind": "shallow donor"}, {"charges": "+1/0", "above_valence_band_eV": 0.77, "below_conduction_band_eV": 0.0, "kind": "shallow donor"}]}, "structure": {"cell": {"a": 3.954, "c": 28.77}, "sites": [["Bi", "3a", 0, 0, 0], ["As", "3a", 0, 0, 0.2044], ["Se", "3a", 0, 0, 0.3912], ["Se", "3a", 0, 0, 0.5966], ["Se", "3a", 0, 0, 0.8237]], "relaxed_in": "r²SCAN+rVV10", "starting_structure": "a calculated one, made by putting other elements into a structure from the Materials Project or the Crystallography Open Database and relaxing it with the learned potential PET-OMat"}, "ground_state": {"method": "r²SCAN+rVV10", "program": "our DFT code", "energy_above_hull_meV_per_atom": 53, "magnetic_order": "none"}, "notes_on_the_results": {"notes": ["Charges from +2 to 0 were calculated, in a supercell of 50 atoms whose images lie 10.5 Å apart. There, at one mean-value k-point, away from Γ, VASP relaxed nine defect structures with PBEsol, and then, with r²SCAN+rVV10, the best at each charge that the defect held. A relaxation stops, often at its first step in the second functional, once it is predicted to gain under 4 meV more in the first or 8 meV in the second, and that gain is counted. One that runs out of steps may have up to 50 meV left. The size correction (after Kumagai and Oba) uses a static permittivity of 17 to over 200 by axis. Of three sites it is on the one that is lowest at a charge of +2, by 0.54 and 0.75 eV in PBEsol. Its other charges were started only there, and on another site its levels may differ.", "VASP then ran HSE06 on two of the defect's structures and on the perfect cell, with the atoms held. Those are the states that were stable in r²SCAN or might become so, and the hybrid hasn't tested any other charge. The valence-band top is the perfect cell's highest level, moved by r²SCAN's step from its k-point to the true top, and the gap of 0.8 eV is HSE06's by our DFT code. These values leave out spin–orbit coupling, which narrows the ground state's gap by 0.27 eV.", "As the Fermi level rises through the gap, the defect's charge goes from +2 to +1, then 0. (+2/+1) is shallow: no deeper state of its electron was found, and a hydrogen-like model with a calculated band mass of 0.23 free-electron masses binds it by under 0.01 eV. (+1/0) is shallow: no deeper state of its electron was found, and a hydrogen-like model with a calculated band mass of 0.23 free-electron masses binds it by under 0.01 eV. No negative state was found to be stable in the gap.", "Counting from the valence-band top, the study from r²SCAN+rVV10's energies, in the same gap, has (+2/0) at 0.71 eV.", "At a charge of +2, its 3 nearest As (at first 2.66 Å away) move about 0.35 Å outwards.", "No run was made at a negative charge, since the search stops where PBEsol shows no level of the defect's own for more electrons, so such a state isn't ruled out."]}, "run_times": {"this_property": ["Our DFT code, r²SCAN single point (5 atoms, 100 k-points): 7 s on 4 vCPUs (Intel Xeon Platinum 8259CL).", "Our DFT code, r²SCAN single point (5 atoms, 392 k-points): 14 s on 4 vCPUs (AMD EPYC).", "Our DFT code, r²SCAN single point with band energies, 3 runs (5 atoms): from 8 s (169 k-points, bands at 4 k-points) to 18 s (242 k-points, bands at 104 k-points) on 4 vCPUs (AMD EPYC), summing to 37 s.", "Our DFT code, HSE06 single point with band energies (5 atoms, 121 k-points, bands at 4 k-points): 78 s on 16 vCPUs (AMD EPYC).", "Our DFT code, r²SCAN DFPT Γ-point phonons, permittivity and Born charges with their ground state (5 atoms, 392 k-points, 2,646-point k-mesh for the density and further k-points of its own for the field's response): 68 s on 16 vCPUs (AMD EPYC).", "Our DFT code, r²SCAN DFPT Γ-point phonons with their ground state (5 atoms, 1,350 k-points): 71 s on 16 vCPUs (AMD EPYC).", "pydefect, finite-size charge corrections, 8 runs: 2 to 4 s each on 4 vCPUs, summing to 22 s.", "Its runs, timed or not, include those on the perfect crystal, and the semilocal search for the defect's structures."]}}